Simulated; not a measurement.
{"formula": "MoPt2Ge2Si", "space_group": "Pmc2_1", "property": "plasma frequency and Fermi velocity", "method": {"name": "r²SCAN", "program": "The DFT code and BoltzTraP2 26.3.1", "known_error": "In our tests on 28 metals, its plasma frequencies missed the measured ones by 13% in the median and were mostly too high, most of all in the magnets Fe and FeSn, at 1.7 and 2.6 times the measured."}, "notes": ["BoltzTraP2 interpolated the bands from 480 irreducible k-points. The sums over the Fermi surface are at 300 K, without spin–orbit coupling. The plasma frequency is Drude's, unscreened. All electrons are taken to have one mean free path λ, which isn't calculated. Correlations that make electrons heavier are left out."], "values": {"plasma_frequency_eV": 3.48, "rms_fermi_velocity_1e5_m_per_s": 5.91, "resistivity_times_mean_free_path_1e-16_ohm_m2": 25.2, "lowest_plasma_frequency_eV": 2.57, "highest_plasma_frequency_eV": 3.97, "resistivity_times_mean_free_path_along_best_axis_1e-16_ohm_m2": 20.6, "resistivity_times_mean_free_path_along_worst_axis_1e-16_ohm_m2": 44.5}, "structure": {"cell": {"a": 3.544, "b": 9.417, "c": 5.591}, "sites": [["Mo", "2a", 0, 0.1015, 0], ["Pt", "2a", 0, 0.2047, 0.4952], ["Pt", "2b", 0.5, 0.4628, 0.4972], ["Ge", "2a", 0, 0.3775, 0.1665], ["Ge", "2b", 0.5, 0.2745, 0.8125], ["Si", "2b", 0.5, 0.0626, 0.326]], "relaxed_in": "r²SCAN", "starting_structure": "a calculated one from the Open Quantum Materials Database"}, "ground_state": {"method": "r²SCAN", "program": "dft", "energy_above_hull_meV_per_atom": 1, "magnetic_order": "none"}, "notes_on_the_results": {"notes": ["The plasma frequency is 3.97 eV along a, 3.74 along c and 2.57 along b, with a root mean square of 3.48. On their own k-mesh, these sums have 0.21 states per eV and atom at the Fermi level.", "The resistivity times λ is 20.6 × 10⁻¹⁶ Ω m² along c, 20.8 along a and 44.5 along b, with a harmonic mean of 25.2."]}, "run_times": {"this_property": ["r²SCAN single point with band energies, 5 runs (12 atoms, 240 k-points): from 20 s (bands at 189 k-points) to 37 s (bands at 320 k-points) on 16 vCPUs (AMD EPYC), summing to 2.3 min.", "BoltzTraP2, band interpolation and Boltzmann transport, 3 runs (12 atoms, 4 bands): from 3 s (80 irreducible k-points) to 5 s (480 irreducible k-points) on 4 vCPUs (Intel Xeon), summing to 12 s.", "Together these used 37 vCPU-minutes."]}}